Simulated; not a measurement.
{"material": "amorphous SiO₂/largely crystalline HfO₂ with an oxide layer of 50% Ho and 50% W", "family": "dipole layers between amorphous silica and largely crystalline hafnia", "design": {"dopant": "W", "codopant": "Ho", "share": 50}, "added_cations_1e14_per_cm2": {"Ho": 3.63, "W": 3.63}, "method": "Learned potentials made this structure. NEP89 quenched the two films, and PET-MAD relaxed them, and then, with every mass set to 25 u, melted the middle of the stack at 5000 K, held it at 3200 K for 4.5 ps, cooled it to 1400 K in 9 ps and then to 100 K, and relaxed it. r²SCAN in our DFT code at 500 eV (PAW, Γ point, dipole correction) then relaxed it for up to 12 steps, towards 0.12 eV/Å. Atoms tagged 0 stayed where the potentials put them, and those tagged 2 moved as one body. The undoped stacks' and crystalline oxides' values were calculated beforehand in our DFT code, with the same PAW files. A threshold shift is the vacuum step of a blank, which is the same stack with a layer of HfO₂, less this stack's. The learned potential is poor for open 4f shells, so it melted Y in place of Ho, and only the DFT relaxation tells the two apart. There Ho is trivalent, with its 4f electrons held in the core, so their levels are left out of the gap.", "check_against_measurements": "This method missed its check: for six elements, differences between mean shifts were 0.32 V off, where 0.25 was allowed and predicting no change gives 0.44. That supports a large change's direction, and not its size. The other quantities are unchecked. No measured shift was compared for Ho. No measured shift was compared for W.", "limits": "There is no silicon channel, gate metal or fixed charge, and the layer was put at the interface by hand. The potentials have no explicit long-range electrostatics. PET-MAD's energies favour large dipoles more than r²SCAN's do, so it probably exaggerates differences between layers. The slab's free faces can set its gap. The melt's height is fixed by an assumed volume for each oxide, which the added thickness mostly repeats.", "note": "This is one small glass. Its step scatters from glass to glass by 0.6 to 1.2 V, depending on the layer, so only the mean of many is a prediction. A state's shares are as our DFT code divides it among the atoms, and another division would give other shares.", "caution": "Some of these results are doubtful; see the notes after them.", "zero_of_the_shifts": "The blank only adds HfO₂ to HfO₂, which should shift nothing, yet its vacuum step lies 0.26 ± 0.05 V from that of the stack with no layer, for an unknown cause. So the zero of these shifts is unsure by about that much, and those from the blank were mostly more negative than the measured ones. This layer's mean shift is negative from the blank and positive from the stack with no layer, so the calculation doesn't show which way it moves a threshold.", "threshold_shift_of_all_cells_V": {"mean": -0.226, "standard_error": 0.082, "cells": 126, "mean_from_the_stack_with_no_layer": 0.037}, "r2SCAN": {"vacuum_step_hafnia_less_silica_eV": 0.033, "slab_gap_eV": 3.145, "highest_filled_state_shares": {"O": 0.95, "Si": 0.0, "Hf": 0.05, "W": 0.0, "Ho": 0.0}, "lowest_empty_state_shares": {"O": 0.38, "Si": 0.01, "Hf": 0.01, "W": 0.57, "Ho": 0.03}, "threshold_shift_V": -1.723, "largest_force_left_eV_per_angstrom": 0.091, "dopants": {"Ho": {"effective_coordination_number": 5.05, "oxygen_bond_angstrom": 2.212, "share_of_its_oxygens_on_Si": 0.38, "share_of_its_oxygens_on_Hf": 0.24}, "W": {"effective_coordination_number": 4.59, "oxygen_bond_angstrom": 1.842, "share_of_its_oxygens_on_Si": 0.15, "share_of_its_oxygens_on_Hf": 0.45}}, "Si_O_Si_bridges": 44, "oxygens_on_one_Si": 8, "O_O_bonds": 0}, "structure_from_the_learned_potentials": {"cell_angstrom": [10.5, 10.5, 30.0], "elements": "O O O O O O O O O Si O O Si Si O Si Si Si O O O O O O O Si O O O O O Si O O O O O O O O O O Si Si Si O Si O O O Si O O O Si Si O O Si Si Si O Si O Si Si O O Si O Si Si O Hf O O O O O O O Hf Hf O O O Hf Hf O Hf O O O Hf Hf O Hf O O O Hf O O O O O O Hf O O O O Hf O O Hf O Hf Hf O O O O Hf O Hf O O O O O Hf O Hf Hf O Hf Hf O Hf O Hf O O O W O O Ho O O W O O O O Ho O W O O W Ho O Ho O O O O O", "tags": "10010001001010111010110111011000110111100011001000000010111011111011000022212112122111212112221111111212121121222111112212211211122222122122212211111111111111111111111111", "positions_angstrom": [[1.465, 0.356, 10.448], [7.977, 2.748, 6.909], [0.426, 9.484, 7.492], [1.101, 1.97, 12.723], [2.584, 2.646, 5.782], [4.185, 0.449, 6.243], [9.515, 9.741, 5.305], [1.721, 5.788, 10.024], [2.039, 4.202, 7.808], [7.746, 1.691, 8.105], [9.832, 2.169, 10.842], [6.371, 1.012, 7.648], [2.556, 1.214, 9.497], [0.568, 9.525, 5.865], [5.789, 4.246, 13.328], [5.34, 5.161, 9.748], [1.421, 5.71, 11.648], [9.56, 9.828, 8.279], [8.486, 8.059, 11.884], [1.297, 8.131, 5.368], [8.441, 6.08, 10.212], [4.035, 0.596, 9.759], [8.597, 4.931, 5.668], [10.309, 5.91, 11.926], [7.519, 2.067, 9.64], [1.75, 3.267, 13.53], [0.085, 3.268, 6.28], [7.84, 5.826, 12.858], [5.653, 6.521, 10.62], [8.351, 9.051, 7.524], [9.152, 0.88, 8.109], [5.559, 10.349, 6.901], [5.625, 0.269, 14.327], [3.087, 2.591, 14.208], [2.138, 6.81, 7.544], [3.875, 8.529, 10.468], [9.619, 9.307, 9.798], [7.353, 2.72, 12.011], [1.982, 4.329, 12.282], [9.245, 4.48, 8.252], [2.243, 1.184, 7.934], [7.773, 6.522, 7.619], [8.796, 6.452, 11.736], [5.349, 7.976, 11.267], [9.147, 3.828, 6.744], [1.614, 5.299, 5.485], [5.77, 3.19, 12.109], [8.038, 7.598, 5.282], [1.598, 0.23, 5.532], [6.657, 4.666, 8.879], [1.607, 3.85, 6.29], [4.051, 5.562, 8.802], [10.165, 6.702, 6.648], [6.602, 9.758, 5.761], [8.249, 1.782, 11.054], [1.216, 6.734, 6.208], [2.009, 2.591, 10.197], [6.03, 6.389, 14.732], [4.807, 9.666, 9.648], [2.69, 1.112, 6.365], [6.92, 5.162, 14.024], [2.051, 6.928, 12.502], [9.219, 9.44, 11.385], [6.118, 9.257, 10.517], [0.874, 1.82, 11.148], [8.066, 5.465, 8.799], [5.132, 3.929, 10.79], [8.242, 0.238, 11.561], [8.619, 6.443, 6.246], [5.19, 9.317, 8.133], [2.451, 5.576, 8.556], [8.099, 9.102, 5.912], [5.569, 3.921, 22.9], [4.1, 7.422, 24.288], [2.804, 2.175, 24.663], [1.466, 9.181, 17.375], [5.246, 9.171, 24.713], [6.916, 5.667, 21.06], [9.466, 9.233, 20.582], [8.099, 3.923, 22.71], [4.216, 5.429, 20.426], [6.686, 5.671, 23.191], [1.435, 2.175, 23.188], [1.672, 2.186, 21.125], [9.475, 9.306, 17.475], [1.706, 3.883, 19.107], [1.436, 9.173, 23.186], [0.432, 5.613, 19.336], [10.497, 2.171, 24.714], [3.106, 0.427, 20.518], [7.147, 4.384, 18.816], [2.805, 9.176, 24.66], [2.803, 5.678, 24.662], [4.099, 0.422, 24.29], [8.203, 3.898, 20.559], [1.521, 0.525, 19.233], [3.048, 3.783, 20.636], [9.513, 2.24, 20.959], [7.154, 10.424, 18.812], [4.459, 7.516, 19.022], [5.66, 9.133, 19.46], [2.85, 7.423, 22.703], [1.73, 9.109, 20.961], [5.244, 5.671, 24.713], [1.64, 7.317, 19.166], [8.054, 5.674, 24.667], [7.018, 2.188, 21.01], [3.307, 9.346, 16.939], [0.319, 3.924, 22.901], [6.958, 9.222, 21.094], [0.32, 7.424, 22.9], [10.498, 9.173, 24.713], [9.35, 7.423, 24.293], [4.269, 9.235, 20.931], [9.435, 0.839, 18.923], [5.818, 5.83, 19.278], [9.673, 3.848, 18.932], [0.543, 9.165, 19.171], [4.098, 3.921, 24.291], [8.1, 0.423, 22.709], [9.673, 7.302, 18.843], [8.056, 2.175, 24.668], [8.101, 7.422, 22.709], [0.38, 2.222, 19.52], [1.709, 5.659, 21.06], [6.687, 2.174, 23.193], [6.975, 7.499, 19.147], [4.106, 10.208, 18.56], [7.781, 4.489, 15.155], [2.849, 0.424, 22.704], [5.571, 0.424, 22.901], [9.352, 0.422, 24.292], [0.321, 0.423, 22.897], [1.435, 5.675, 23.187], [3.057, 7.398, 20.574], [5.246, 2.172, 24.718], [6.687, 9.173, 23.19], [8.206, 0.52, 20.579], [5.573, 7.422, 22.9], [9.349, 3.922, 24.295], [8.055, 9.176, 24.666], [8.404, 7.489, 20.593], [2.847, 3.924, 22.706], [10.497, 5.674, 24.716], [5.397, 8.135, 12.82], [8.26, 0.651, 17.226], [10.477, 5.852, 17.049], [5.032, 8.323, 16.074], [6.574, 8.718, 14.602], [3.532, 5.338, 14.908], [3.309, 0.273, 15.546], [4.027, 0.939, 13.952], [4.847, 1.93, 12.471], [3.216, 10.297, 12.892], [2.884, 7.255, 16.362], [10.436, 7.738, 15.254], [8.437, 3.743, 16.998], [9.533, 1.785, 16.62], [4.506, 6.41, 15.909], [4.094, 2.146, 20.323], [7.096, 1.999, 17.235], [9.547, 7.596, 16.808], [1.343, 6.018, 15.196], [9.465, 5.676, 20.743], [1.983, 8.958, 11.812], [7.918, 7.327, 16.271], [7.732, 10.169, 15.831], [5.045, 5.466, 17.301], [0.035, 9.55, 12.258], [0.867, 4.028, 14.609]]}, "structure_after_r2SCAN": {"cell_angstrom": [10.5, 10.5, 30.0], "elements": "O O O O O O O O O Si O O Si Si O Si Si Si O O O O O O O Si O O O O O Si O O O O O O O O O O Si Si Si O Si O O O Si O O O Si Si O O Si Si Si O Si O Si Si O O Si O Si Si O Hf O O O O O O O Hf Hf O O O Hf Hf O Hf O O O Hf Hf O Hf O O O Hf O O O O O O Hf O O O O Hf O O Hf O Hf Hf O O O O Hf O Hf O O O O O Hf O Hf Hf O Hf Hf O Hf O Hf O O O W O O Ho O O W O O O O Ho O W O O W Ho O Ho O O O O O", "tags": "10010001001010111010110111011000110111100011001000000010111011111011000022212112122111212112221111111212121121222111112212211211122222122122212211111111111111111111111111", "positions_angstrom": [[1.526, 0.401, 10.46], [7.977, 2.748, 6.909], [0.426, 9.484, 7.492], [1.14, 2.069, 12.721], [2.584, 2.646, 5.782], [4.185, 0.449, 6.243], [9.515, 9.741, 5.305], [1.735, 5.835, 10.006], [2.039, 4.202, 7.808], [7.746, 1.691, 8.105], [9.901, 2.206, 10.792], [6.371, 1.012, 7.648], [2.593, 1.254, 9.491], [0.568, 9.525, 5.865], [5.964, 4.247, 13.44], [5.362, 5.235, 9.748], [1.471, 5.762, 11.628], [9.56, 9.828, 8.279], [8.554, 8.134, 11.89], [1.297, 8.131, 5.368], [8.532, 6.195, 10.122], [4.088, 0.67, 9.713], [8.597, 4.931, 5.668], [10.367, 5.997, 11.885], [7.541, 2.088, 9.632], [1.868, 3.335, 13.52], [0.085, 3.268, 6.28], [7.843, 5.831, 12.635], [5.712, 6.65, 10.49], [8.351, 9.051, 7.524], [9.152, 0.88, 8.109], [5.559, 10.349, 6.901], [5.784, 0.26, 14.085], [3.227, 2.65, 14.094], [2.138, 6.81, 7.544], [3.894, 8.604, 10.474], [9.65, 9.334, 9.8], [7.485, 2.859, 11.968], [2.046, 4.391, 12.242], [9.245, 4.48, 8.252], [2.243, 1.184, 7.934], [7.773, 6.522, 7.619], [8.863, 6.534, 11.655], [5.391, 8.046, 11.246], [9.147, 3.828, 6.744], [1.614, 5.299, 5.485], [5.899, 3.3, 12.137], [8.038, 7.598, 5.282], [1.598, 0.23, 5.532], [6.657, 4.666, 8.879], [1.607, 3.85, 6.29], [4.051, 5.562, 8.802], [10.165, 6.702, 6.648], [6.602, 9.758, 5.761], [8.317, 1.852, 11.036], [1.216, 6.734, 6.208], [2.072, 2.637, 10.185], [6.341, 6.501, 14.68], [4.826, 9.725, 9.643], [2.69, 1.112, 6.365], [7.134, 5.237, 13.961], [2.109, 6.972, 12.5], [9.273, 9.522, 11.387], [6.142, 9.348, 10.509], [0.936, 1.879, 11.153], [8.066, 5.465, 8.799], [5.204, 4.1, 10.886], [8.29, 0.312, 11.554], [8.619, 6.443, 6.246], [5.19, 9.317, 8.133], [2.451, 5.576, 8.556], [8.099, 9.102, 5.912], [5.948, 4.195, 22.634], [4.478, 7.696, 24.022], [3.182, 2.449, 24.397], [1.687, 9.286, 17.118], [5.625, 9.445, 24.447], [7.287, 5.948, 20.788], [9.808, 9.534, 20.314], [8.478, 4.197, 22.444], [4.586, 5.706, 20.184], [7.064, 5.945, 22.925], [1.814, 2.448, 22.922], [2.049, 2.445, 20.849], [9.761, 9.645, 17.214], [2.071, 4.153, 18.846], [1.815, 9.447, 22.92], [0.809, 5.889, 19.062], [10.876, 2.445, 24.448], [3.45, 0.695, 20.253], [7.527, 4.651, 18.554], [3.183, 9.45, 24.394], [3.182, 5.951, 24.396], [4.478, 0.695, 24.024], [8.587, 4.176, 20.3], [1.831, 0.774, 18.955], [3.417, 4.043, 20.368], [9.895, 2.533, 20.715], [7.456, 10.686, 18.554], [4.801, 7.78, 18.717], [6.01, 9.387, 19.21], [3.228, 7.697, 22.437], [2.095, 9.388, 20.714], [5.623, 5.945, 24.447], [2.029, 7.589, 18.952], [8.432, 5.948, 24.401], [7.385, 2.479, 20.734], [3.578, 9.415, 16.826], [0.698, 4.198, 22.635], [7.32, 9.484, 20.822], [0.699, 7.698, 22.634], [10.876, 9.447, 24.447], [9.729, 7.697, 24.027], [4.632, 9.483, 20.689], [9.69, 1.222, 18.643], [6.188, 6.076, 19.022], [10.049, 4.134, 18.661], [0.891, 9.412, 18.988], [4.477, 4.195, 24.025], [8.478, 0.697, 22.443], [10.057, 7.621, 18.576], [8.434, 2.449, 24.402], [8.48, 7.696, 22.443], [0.735, 2.497, 19.26], [2.08, 5.912, 20.793], [7.065, 2.447, 22.927], [7.327, 7.753, 18.869], [4.382, 10.424, 18.342], [8.181, 4.662, 14.967], [3.228, 0.697, 22.438], [5.95, 0.697, 22.635], [9.731, 0.696, 24.026], [0.699, 0.697, 22.631], [1.813, 5.949, 22.921], [3.445, 7.64, 20.336], [5.625, 2.446, 24.452], [7.066, 9.447, 22.924], [8.534, 0.814, 20.306], [5.952, 7.696, 22.634], [9.728, 4.196, 24.029], [8.434, 9.449, 24.4], [8.758, 7.767, 20.317], [3.225, 4.197, 22.44], [10.875, 5.947, 24.45], [5.472, 8.139, 12.795], [8.54, 0.88, 16.942], [10.897, 6.196, 16.798], [5.283, 8.437, 15.891], [6.843, 8.822, 14.461], [3.812, 5.493, 14.689], [3.559, 0.374, 15.464], [4.19, 0.993, 13.847], [4.995, 2.008, 12.38], [3.288, 10.385, 12.812], [3.138, 7.358, 16.205], [10.946, 8.055, 14.965], [8.799, 3.909, 16.795], [9.806, 1.964, 16.26], [4.75, 6.525, 15.762], [4.453, 2.401, 20.04], [7.397, 2.261, 16.995], [10.039, 7.963, 16.514], [1.661, 6.192, 14.941], [9.837, 5.968, 20.46], [2.03, 9.026, 11.854], [8.44, 7.653, 15.878], [7.916, 10.386, 15.588], [5.266, 5.548, 17.144], [0.093, 9.663, 12.24], [1.07, 4.154, 14.617]]}, "notes_on_the_results": {"known_limit": "Where our DFT code holds a lanthanide's 4f shell in the core, it uses pslibrary's PAW files with an added f projector. That projector was set by agreement with VASP, so a repeat in VASP isn't wholly independent. "}, "run_times": ["melt and quench of 2 cells with the learned potential PET-MAD, 64 runs (170 atoms): 2,266 to 6,085 s each on 4 vCPUs (AMD EPYC, Intel Xeon).", "r²SCAN relaxation in our DFT code, 127 runs (170 atoms): 151 to 2,371 s each on 16 vCPUs (AMD EPYC, Intel Xeon).", "HSE06 single point in our DFT code, 4 runs (170 atoms): 523 to 592 s each on 16 vCPUs (AMD EPYC)."]}